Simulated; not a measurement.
{"formula": "C10H7BF2", "space_group": "P2_1/c", "property": "relaxed structure and formation energy", "method": {"name": "r²SCAN+rVV10", "program": "dft", "known_error": "On molecular and organic crystals with hydrogen in our tests, none with a Hubbard U, it put 14 formation energies 0.1 eV per atom below their measured enthalpies, and made volumes 5% too small, on average. Its competing phases and elements may have used any of our builds. Put on one zero, their energies agreed within 0.13 meV per atom in nine of ten, but about one magnetic run in fifty ended in another state."}, "notes": ["A learned potential took the relaxation's first steps, and DFT finished it. No distortion of lower symmetry was looked for, except any that an order of spins or orbitals brings, so the crystal may be unstable against one.", "The hull is built from a list of measured and predicted phases of these elements, in the same method. Most of those were relaxed by a learned potential and then loosely by DFT, which in a few left the potential's cell as it was.", "The formation energy leaves out zero-point energy, which matters with so much hydrogen.", "The cohesive energy is relative to free atoms, and not to free molecules.", "An organic compound can lie far above the hull and still keep, since its bonds change only over high barriers.", "The groups are judged by their atoms' distances, and leave out bonds to metals.", "A label such as C1 counts that element's sites, in the structure's order.", "The formation energy is relative to graphite, H₂ molecules, α-rhombohedral B and F₂ molecules.", "Our list of phases has no other structure of this formula, so none was compared.", "In a crystal of molecules, the gap in r²SCAN+rVV10 was typically 35 to 45% narrower than by G₀W₀ in our tests."], "values": {"formation_energy_eV_per_atom": -0.392, "energy_above_hull_meV_per_atom": 125, "cohesive_energy_eV_per_atom": 5.47, "band_gap_eV": 2.67, "gap_is_direct": true, "least_direct_gap_eV": 2.67, "density_g_per_cm3": 1.51, "volume_Å3_per_atom": 9.67, "magnetic_order": "none", "covalent_groups_of_non_metals_per_formula_unit": {"C10H7BF2": 1}, "dimensions_of_bonding": 0, "is_polar": false, "nearest_neighbours_Å": {"C–H": 1.08, "B–F": 1.33, "C–C": 1.37}, "neighbours": {"C1, C3, C4, C5, C8, C9 and C10": "1 H at 1.08 to 1.09 Å and 2 C at 1.37 to 1.41 Å (C–C–C 120 to 122°)", "C2 and C7": "3 C at 1.41 to 1.43 Å", "C6": "2 C at 1.39 and 1.43 Å and 1 B at 1.54 Å", "H1, H2, H3, H4, H5, H6 and H7": "1 C at 1.08 to 1.09 Å", "B": "2 F at 1.33 and 1.34 Å (114° apart) and 1 C at 1.54 Å", "F1 and F2": "1 B at 1.33 to 1.34 Å"}, "lowest_mixture_of_other_formulas": [{"formula": "CH4", "space_group": "I-43m", "share_of_atoms": 0.438, "formation_energy_eV_per_atom": -0.258, "structure_is_from": "the Materials Project"}, {"formula": "C", "share_of_atoms": 0.408}, {"formula": "BF3", "space_group": "P2_1/c", "share_of_atoms": 0.133, "formation_energy_eV_per_atom": -3.015, "structure_is_from": "the Materials Project"}, {"formula": "B4C", "space_group": "Cm", "share_of_atoms": 0.021, "formation_energy_eV_per_atom": -0.13, "structure_is_from": "the Materials Project"}], "energy_above_that_mixture_meV_per_atom": 125}, "structure": {"cell": {"a": 7.662, "b": 15.575, "c": 6.754, "beta": 106.28}, "sites": [["C", "4e", 0.0155, 0.1325, 0.3702], ["C", "4e", 0.0324, 0.6897, 0.6455], ["C", "4e", 0.056, 0.5996, 0.6529], ["C", "4e", 0.1432, 0.226, 0.8977], ["C", "4e", 0.1672, 0.1867, 0.4063], ["C", "4e", 0.1607, 0.6641, 0.1752], ["C", "4e", 0.1876, 0.7449, 0.6825], ["C", "4e", 0.2262, 0.5641, 0.6937], ["C", "4e", 0.3609, 0.7059, 0.7238], ["C", "4e", 0.3795, 0.6181, 0.7286], ["H", "4e", 0.0368, 0.0636, 0.3786], ["H", "4e", 0.0636, 0.0592, 0.8732], ["H", "4e", 0.2445, 0.005, 0.1994], ["H", "4e", 0.2592, 0.183, 0.9253], ["H", "4e", 0.3024, 0.1594, 0.4391], ["H", "4e", 0.4808, 0.7459, 0.7511], ["H", "4e", 0.4865, 0.0897, 0.741], ["B", "4e", 0.3124, 0.5964, 0.2171], ["F", "4e", 0.2701, 0.5129, 0.2012], ["F", "4e", 0.4905, 0.612, 0.2722]], "relaxed_in": "r²SCAN+rVV10", "before_relaxation": {"source": "a measured one from the Crystallography Open Database", "space_group": "P2_1/c", "cell": {"a": 7.769, "b": 15.845, "c": 6.982, "beta": 106.83}, "sites": [["C", "4e", 0.0116, 0.135, 0.3673], ["C", "4e", 0.038, 0.6901, 0.6469], ["C", "4e", 0.0623, 0.6014, 0.6539], ["C", "4e", 0.1371, 0.2253, 0.8939], ["C", "4e", 0.1615, 0.1891, 0.4015], ["C", "4e", 0.1622, 0.666, 0.175], ["C", "4e", 0.1893, 0.7447, 0.6814], ["C", "4e", 0.2308, 0.5668, 0.6926], ["C", "4e", 0.3614, 0.7065, 0.7208], ["C", "4e", 0.3814, 0.6205, 0.7263], ["H", "4e", 0.032, 0.0665, 0.373], ["H", "4e", 0.052, 0.06, 0.875], ["H", "4e", 0.247, 0.0028, 0.199], ["H", "4e", 0.251, 0.1817, 0.921], ["H", "4e", 0.294, 0.1629, 0.431], ["H", "4e", 0.477, 0.7445, 0.746], ["H", "4e", 0.489, 0.0935, 0.745], ["B", "4e", 0.312, 0.5989, 0.2147], ["F", "4e", 0.271, 0.5175, 0.2015], ["F", "4e", 0.4865, 0.6144, 0.2647]]}}, "measured": ["Measured at 150 K: a = 7.769 Å, b = 15.845 Å, c = 6.982 Å and β = 106.83° (Chemical science, 2023; COD 1570334). The relaxed volume is 6.0% smaller. In the measured cell, the relaxed fractional coordinates put every atom within 0.10 Å of its measured place."], "notes_on_the_results": {"notes": ["Its volume ends 6% smaller than in the measured structure from which it began. The calculation leaves out thermal and zero-point expansion.", "The strongest bonds, judged by their lengths, form separate C₁₀H₇BF₂ groups, and the shortest contact between those is H–F at 2.26 Å. Between atoms other than H it is C–F at 3.30 Å.", "No moments survive from a start with parallel spins.", "The band gap is direct, at Γ. The conduction bands are as low at the zone-boundary point k = (0.5, 0.5, 0), to within 0.01 eV. Here k is in the reciprocal axes of the conventional cell."]}, "run_times": {"relaxation_and_ground_state": ["The learned potential PET-MAD, first guess at the structure, which DFT may not use (80 atoms): 26 s on 4 vCPUs (AMD EPYC).", "r²SCAN+rVV10 single point (80 atoms, 12 k-points, spin-polarised): 8 s on 16 vCPUs (AMD EPYC).", "r²SCAN+rVV10 relaxation, 3 runs (80 atoms): from 5 s (12 k-points, 2 steps) to 28 s (12 k-points, 18 steps) on 16 vCPUs (AMD EPYC), summing to 44 s.", "r²SCAN+rVV10 single point with band energies, 2 runs (80 atoms, 12 k-points): 15 s (bands at 21 k-points) and 17 s (bands at 47 k-points) on 16 vCPUs (Intel Xeon).", "Together these used 24 vCPU-minutes."]}}